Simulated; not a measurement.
{"formula": "TlMnSnBr5", "space_group": "C2/c", "property": "orbital make-up of the electronic states", "method": {"name": "r²SCAN+U+rVV10 (U = 1.7 eV on Mn), with Löwdin's projections of the states", "program": "our DFT code", "known_error": "In our tests on eleven compounds of Cr to Ni, VASP's U, which acts on other orbitals than our DFT code's, gave the d states 1 to 9 points more of the valence edge, in one made the lowest empty state another band's, and moved the d states' centre up by up to 0.4 eV and the anion's p down by up to 0.6 in the five where those were compared, while another choice of orbitals often changes a share by 10 to 60% of itself."}, "notes": ["Our DFT code projects the states on free atoms' orbitals, made orthogonal by Löwdin's method, and our own script averages over energy, so counts and shares are approximate.", "A shell's centre is the mean energy of the middle 80% of its filled states, over all its element's atoms, and its marks are the means around their 10% and 90% points. Its count includes its share of the bonds, so a formally empty shell has one too.", "Energies are from the valence-band top, and states are counted down to −12 eV, or −17 for Tl 6s, Tl 6p, Sn 5s, Sn 5p and Br 4p. A shell may have gaps between its marks, so its centre is a mean and needn't be a level. Weight in a distant band can pull a mark far out, and the centre too.", "The U lowers the filled states of the shell that it acts on and raises the empty ones, so these figures depend on its size.", "The shares of the highest filled and the lowest empty state are means over any states that are degenerate with them. Those within 0.3 eV can differ, since a flatter band nearby can outweigh that state.", "The rest of the states lies in shells that aren't named, such as most elements' outer s, or in no orbital, as between the atoms. Most metals' empty p shells aren't projected on, so their neighbours' counts and shares take in part of that weight.", "These states are calculated without spin–orbit coupling, which would split Br 4p, Sn 5p and Tl 6p.", "The remaining notes are on the crystal's structure and ground state.", "In our tests on five chlorides and bromides, the gap in r²SCAN with a U was up to 1.5 eV too narrow.", "With spin–orbit coupling a gap in r²SCAN+U+rVV10 is usually too narrow, so it needn't be nearer the real one than the gap without.", "r²SCAN+U+rVV10 can choose the wrong magnetic order, or give one to a crystal that really has none."], "structure": {"cell": {"a": 9.339, "b": 12.698, "c": 10.143, "beta": 112.72}, "sites": [["Tl", "4e", 0, 0.3565, 0.25], ["Mn", "4e", 0, 0.6808, 0.25], ["Sn", "4a", 0, 0, 0], ["Br", "4e", 0, 0.1045, 0.25], ["Br", "8f", 0.133, 0.2099, 0.6253], ["Br", "8f", 0.1751, 0.4304, 0.9567]], "relaxed_in": "r²SCAN+U+rVV10 (U = 1.7 eV on Mn)", "starting_structure": "a calculated one from the Alexandria database"}, "values": {"filled_shells": {"Tl 6s": {"electrons_per_atom": 2.0, "centre_eV": -4.16, "lower_mark_eV": -5.2, "upper_mark_eV": -1.2}, "Tl 6p": {"electrons_per_atom": 0.8, "centre_eV": null, "lower_mark_eV": null, "upper_mark_eV": -1.8}, "Mn 3d": {"electrons_per_atom": 5.2, "centre_eV": -3.83, "lower_mark_eV": -4.6, "upper_mark_eV": -1.7}, "Sn 5s": {"electrons_per_atom": 2.0, "centre_eV": -5.03, "lower_mark_eV": -7.4, "upper_mark_eV": -0.3}, "Sn 5p": {"electrons_per_atom": 1.4, "centre_eV": null, "lower_mark_eV": null, "upper_mark_eV": -2.2}, "Br 4p": {"electrons_per_atom": 5.5, "centre_eV": -2.46, "lower_mark_eV": -4.3, "upper_mark_eV": -1.2}}, "shares_within_0.3_eV_of_the_valence_band_top_percent": {"Br 4p": 66, "Sn 5s": 28, "Mn 3d": 1, "Sn 5p": 1, "Tl 6p": 1, "the rest": 2}, "shares_within_0.3_eV_of_the_conduction_band_bottom_percent": {"Sn 5p": 46, "Tl 6p": 20, "Mn 3d": 11, "Br 4p": 9, "the rest": 14}, "shares_of_the_highest_filled_state_percent": {"Br 4p": 66, "Sn 5s": 30, "Tl 6p": 2, "Mn 3d": 1, "the rest": 1}, "shares_of_the_lowest_empty_state_percent": {"Sn 5p": 39, "Tl 6p": 35, "Br 4p": 6, "Mn 3d": 5, "the rest": 15}}, "ground_state": {"method": "r²SCAN+U+rVV10", "program": "our DFT code", "energy_above_hull_meV_per_atom": 88, "magnetic_order": "antiferromagnetic"}, "notes_on_the_results": {"notes": ["Part of Tl 6p lies far down, among the s bands, which pull its lower mark down to −14.8 eV, and can pull its centre too, which comes out at −4.89 eV, so neither is given as a value.", "Part of Sn 5p lies far down, among the s bands, which pull its lower mark down to −14.7 eV, and can pull its centre too, which comes out at −4.50 eV, so neither is given as a value."]}, "run_times": {"this_property": ["Our DFT code, r²SCAN+U+rVV10 single point with density of states (16 atoms, 48 k-points, 384-point k-mesh for the density of states, spin-polarised): 3.5 min on 16 vCPUs (Intel Xeon)."]}}